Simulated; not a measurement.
{"compound": "Sr(C13H23)2(thf)", "formula": "C30H54OSr", "g_per_mol": 518.4, "ligands_with_charges_guessed_from_their_bond_lengths": {"C13H23": "C=C(C=C([CH2-])C(C)(C)C)C(C)(C)C, bound by 5 C", "thf": "C1CCOC1, bound by 1 O"}, "crystal": "The start is a measured structure (at 100 K, Reiners et al., 2014, doi:10.1039/c4dt00545g; COD 7029580). As it's used here, it's in P-1 and is made of molecules, with 4 C30H54OSr in a primitive cell.", "method": "Plane-wave PAW DFT in VASP 6.6.1, at 520 eV, without spin–orbit coupling. rev-vdW-DF2 relaxed the crystal, with its cell and in its starting symmetry unless a mode at Γ proved clearly unstable, and the free molecule. r²SCAN-D4, r²SCAN+rVV10 and, in all but the dearest crystals, PBE0-D4 are single points on those structures. The compound is taken to stay this crystal and to evaporate whole: melting, other crystal forms, the loss of a ligand and decomposition weren't calculated, so a value doesn't show that it can be sublimed. Each molecule is in a cube that keeps it over 9 Å from its images, with a dipole correction. The crystal's k-mesh is 2×2×1 for its energies, in a primitive cell of 9.7×13.9×23.4 Å, and repeats over at least 10.5 Å for its relaxation. PBE0's exact exchange is cut off at 7 Å in both phases. No larger or smaller molecule was tried in the vapour. Its vibrations weren't calculated, so it has no vapour pressure, and the crystal's stability is untested.", "known_errors": ["In a check against measurements, rev-vdW-DF2 met our marks for enthalpies and temperatures, but missed our mark for changes between like compounds. They're mostly halides, carbonyls, cyclopentadienyls and β-diketonates, with no amide or alkoxide. Some vibrations, single points and gases' shapes were redone after its first scores.", "On 69 measured crystals the enthalpy's mean error was 13% in rev-vdW-DF2, 13% in r²SCAN-D4, 19% in r²SCAN+rVV10 and 11% in PBE0-D4, with biases of +8%, +3%, +17% and +3%. Part of that is the measurements', as two of one compound differ by 13% on average, in the 39 that have several. In rev-vdW-DF2 the change between 92 like pairs was off by 14 kJ/mol (81% of its mean size), with the right sign in 40 of the 53 changes of 10 kJ/mol or more.", "On 29, the kelvins at which a measured pressure is reached were off by 8%, 12%, 8% and 12%, in that order of methods, and the pressures by a mean 1.0, 1.6, 1.0 and 1.7 powers of ten. For the 16 metal-organics, hypothetical packings included, log10 of the calculated pressure over the measured one averaged +1.2, +1.9, +0.1 and +2.4, and 9 M(acac)3's entropies of sublimation were 12 to 20% too high, which r²SCAN+rVV10's high enthalpies offset.", "Hypothetical packings were off by 24% in 25 enthalpies and 15% in 6 temperatures, in rev-vdW-DF2. The worst temperature, ZrBr4's, was off by -44%.", "A second DFT program, our DFT code, repeated 44 early crystals' static energies on the same structures. It differed by a mean 1.5% in r²SCAN+rVV10, but was always lower in rev-vdW-DF2: by 4 to 7% for compounds with carbon, and by up to 18% for halides.", "In small crystals, 680 eV (six tested) or finer grids (five) moved the static energies by 0.6% at most. Another 3 Å on the least vacuum and the mesh's least repeat (eleven) moved them by up to 0.3%, or 2% in SbI3. A larger cell for the vibrations moved six crystals' entropies by up to 1.6%, and their lowest optical modes by up to 7%, but in 39 whose first cell had forces of over 0.04 eV/Å it moved the entropy by up to 6%, and in 17 of those a low mode by 10 to 58%. ", "For a random 30 early molecules of over 35 atoms, a longer search of the gas's shapes, from another seed, gained at most 0.6 kJ/mol (0.3% of the static energy). "], "spin": {"net_unpaired_electrons": "0", "about": "No other spin of the crystal's own molecule was calculated."}, "sublimation": [{"change": "Sr(C13H23)2(thf), crystal → Sr(C13H23)2(thf), gas", "static_energy_kJ_per_mol": {"rev-vdW-DF2": 168.8, "r²SCAN-D4": 144.4, "r²SCAN+rVV10": 171.1, "PBE0-D4": 136.8, "range": "34.3 kJ/mol, 22% of their mean size"}, "enthalpy_at_298_K_kJ_per_mol_guessed_as_2RT_less": {"rev-vdW-DF2": 163.9, "r²SCAN-D4": 139.5, "r²SCAN+rVV10": 166.2, "PBE0-D4": 131.8, "range": "34.4 kJ/mol, 23% of their mean size"}}], "parts_of_the_first_static_energy_kJ_per_mol": {"parting_the_rigid_molecules_in_rev-vdW-DF2": 185.7, "their_relaxing_in_the_gas_in_rev-vdW-DF2": -16.9, "the_D4_term_of_r²SCAN-D4": 99.7, "the_D4_term_of_PBE0-D4": 155.4}, "in_rev-vdW-DF2": {"mean_bonds_Å": {"measured": {"Sr–O": 2.53, "Sr–C": 2.881}, "relaxed_crystal": {"Sr–O": 2.54, "Sr–C": 2.888}, "gas": {"Sr–O": 2.57, "Sr–C": 2.87}}, "crystal": {"density_g_per_cm3": 1.165, "short_contacts_between_molecules_Å": {"C···H": 2.58, "H···H": 2.03, "C···C": 3.57}, "space_group": "P-1", "hall_symbol": "-P 1", "cell_Å_and_degrees": [9.721, 13.937, 23.413, 88.305, 79.537, 71.48], "fractional_sites": "Sr 0.4994 0.1658 0.1479; Sr 0.5213 0.6563 0.3507; O 0.4334 0.0029 0.1494; O 0.5377 0.4713 0.3486; C 0.8301 0.2939 0.0698; C 0.9648 0.1103 0.0652; C 0.9118 0.2012 0.9737; C 0.1621 0.3888 0.0378; C 0.3325 0.4501 0.0815; C 0.3825 0.4108 0.9738; C 0.8947 0.0651 0.2585; C 0.6907 0.0247 0.3233; C 0.7396 0.9828 0.2167; C 0.1981 0.1494 0.3184; C 0.1198 0.3354 0.3346; C 0.0922 0.2618 0.2422; C 0.2834 0.9991 0.1578; C 0.5300 0.8985 0.1372; C 0.2878 0.9207 0.1130; C 0.4472 0.8465 0.1052; C 0.8495 0.1933 0.0387; C 0.3255 0.3776 0.0345; C 0.7371 0.0611 0.2622; C 0.1917 0.2495 0.2880; C 0.7044 0.0700 0.0469; C 0.3572 0.1916 0.0488; C 0.6851 0.2322 0.2171; C 0.3428 0.3429 0.2275; C 0.5744 0.2565 0.0420; C 0.4738 0.1763 0.2680; C 0.7018 0.1701 0.0426; C 0.4229 0.2671 0.0421; C 0.6274 0.1650 0.2497; C 0.3459 0.2574 0.2599; C 0.1454 0.9059 0.4460; C 0.2751 0.9228 0.5264; C 0.3697 0.9582 0.4243; C 0.9549 0.5834 0.4263; C 0.8312 0.7085 0.5085; C 0.8489 0.7642 0.4052; C 0.2733 0.6470 0.1859; C 0.2452 0.6168 0.2928; C 0.1035 0.7815 0.2551; C 0.8609 0.6546 0.1444; C 0.7688 0.5082 0.1705; C 0.9271 0.5498 0.2304; C 0.6854 0.3976 0.3355; C 0.4386 0.4255 0.3861; C 0.6869 0.3162 0.3803; C 0.5273 0.3141 0.3897; C 0.2977 0.8886 0.4623; C 0.8249 0.6800 0.4461; C 0.2523 0.6966 0.2463; C 0.8033 0.5969 0.1957; C 0.3235 0.7026 0.4587; C 0.6657 0.5675 0.4474; C 0.3491 0.8258 0.2838; C 0.6987 0.7424 0.2678; C 0.5498 0.7569 0.4507; C 0.5259 0.6692 0.2299; C 0.3946 0.7752 0.4570; C 0.6719 0.6652 0.4480; C 0.3815 0.7363 0.2525; C 0.6679 0.6749 0.2335; H 0.7673 0.2990 0.1144; H 0.7740 0.3603 0.0465; H 0.9393 0.2996 0.0722; H 0.9972 0.0365 0.0425; H 0.9239 0.1011 0.1115; H 0.0660 0.1315 0.0621; H 0.0161 0.2191 0.9688; H 0.8330 0.2614 0.9534; H 0.9338 0.1296 0.9496; H 0.1449 0.3432 0.0036; H 0.1002 0.4687 0.0318; H 0.1137 0.3667 0.0804; H 0.2865 0.4296 0.1249; H 0.2668 0.5285 0.0737; H 0.4456 0.4495 0.0822; H 0.4977 0.4097 0.9688; H 0.3137 0.4882 0.9662; H 0.3765 0.3601 0.9397; H 0.8966 0.1255 0.2873; H 0.9455 0.0777 0.2141; H 0.9650 0.9926 0.2722; H 0.5877 0.0059 0.3280; H 0.6758 0.0826 0.3569; H 0.7771 0.9555 0.3322; H 0.6291 0.9752 0.2196; H 0.8149 0.9072 0.2236; H 0.7773 0.0043 0.1721; H 0.2486 0.0829 0.2884; H 0.0851 0.1502 0.3372; H 0.2601 0.1389 0.3543; H 0.1908 0.3289 0.3672; H 0.0122 0.3310 0.3575; H 0.1025 0.4104 0.3154; H 0.0797 0.3326 0.2188; H 0.1370 0.1986 0.2098; H 0.9811 0.2614 0.2630; H 0.2113 0.0758 0.1511; H 0.2527 0.9765 0.2028; H 0.5507 0.8623 0.1787; H 0.6345 0.9026 0.1114; H 0.2662 0.9563 0.0715; H 0.2042 0.8830 0.1277; H 0.4511 0.7732 0.1247; H 0.4966 0.8329 0.0589; H 0.6120 0.0461 0.0399; H 0.8067 0.0085 0.0472; H 0.2399 0.2088 0.0487; H 0.4191 0.1110 0.0467; H 0.6194 0.3085 0.2088; H 0.8038 0.2161 0.2042; H 0.2373 0.3997 0.2246; H 0.4378 0.3681 0.2126; H 0.5980 0.3279 0.0375; H 0.4519 0.1143 0.2931; H 0.0858 0.9878 0.4469; H 0.0762 0.8711 0.4766; H 0.1559 0.8755 0.4019; H 0.3819 0.9136 0.5394; H 0.2185 0.8777 0.5553; H 0.2073 0.0032 0.5330; H 0.3937 0.9351 0.3780; H 0.4725 0.9605 0.4367; H 0.2926 0.0362 0.4291; H 0.9547 0.5579 0.3822; H 0.9544 0.5205 0.4558; H 0.0596 0.5990 0.4255; H 0.9383 0.7192 0.5102; H 0.8187 0.6478 0.5382; H 0.7426 0.7791 0.5246; H 0.7717 0.8397 0.4195; H 0.8370 0.7490 0.3607; H 0.9613 0.7677 0.4036; H 0.2866 0.6997 0.1508; H 0.1754 0.6254 0.1826; H 0.3689 0.5776 0.1776; H 0.3475 0.5516 0.2862; H 0.1531 0.5873 0.2914; H 0.2260 0.6503 0.3371; H 0.0688 0.8136 0.2998; H 0.0174 0.7515 0.2463; H 0.1070 0.8433 0.2250; H 0.8958 0.7157 0.1598; H 0.7740 0.6892 0.1186; H 0.9559 0.6025 0.1152; H 0.6917 0.5328 0.1398; H 0.7228 0.4652 0.2049; H 0.8719 0.4555 0.1462; H 0.8923 0.5036 0.2657; H 0.9624 0.6066 0.2499; H 0.0244 0.4999 0.2014; H 0.7652 0.4378 0.3384; H 0.7031 0.3667 0.2909; H 0.3403 0.4374 0.3662; H 0.4055 0.4647 0.4291; H 0.7128 0.3374 0.4211; H 0.7680 0.2427 0.3642; H 0.5123 0.2692 0.3547; H 0.4946 0.2834 0.4320; H 0.3767 0.6234 0.4672; H 0.2040 0.7245 0.4632; H 0.5627 0.5498 0.4574; H 0.7648 0.5020 0.4440; H 0.4316 0.8621 0.2867; H 0.2356 0.8723 0.2997; H 0.6175 0.8114 0.2882; H 0.8123 0.7392 0.2672; H 0.5809 0.8252 0.4510; H 0.5269 0.6046 0.2049"}, "gas": {"Sr(C13H23)2(thf)": {"search": "The learned potential OrbMol-v2 relaxed 40 shaken starts, with any groups turned, and no other isomer tried. DFT relaxed the shape that it has in the crystal's start, and the potential's lowest. They ended within 0.3 kJ/mol.", "ligand_atoms_at_bonding_distance": "Sr has 10 C and 1 O", "dipole_D": 5.15, "structure_Å": "Sr 0.023 0.087 0.138; O -2.237 1.278 -0.146; C 3.367 -0.669 -2.425; C 1.968 0.376 -4.181; C 3.870 1.663 -3.217; C 2.585 2.438 3.225; C 3.417 0.361 2.164; C 4.386 2.595 1.518; C 0.425 -3.743 -2.451; C -1.663 -4.503 -1.355; C -1.503 -2.186 -2.335; C -3.904 -1.237 1.583; C -3.091 -2.842 3.324; C -2.816 -0.377 3.639; C -2.685 2.387 0.677; C -2.957 1.321 -1.417; C -3.024 3.476 -0.328; C -3.702 2.665 -1.445; C 2.742 0.663 -2.884; C 3.093 1.846 1.901; C -0.741 -3.284 -1.564; C -2.778 -1.514 2.601; C 0.601 1.773 -2.125; C 0.898 2.693 0.961; C 1.069 -2.622 0.079; C -0.271 -1.231 2.654; C 2.468 1.364 -0.485; C -1.361 -2.300 0.659; C 1.863 1.315 -1.779; C 2.079 2.005 0.733; C -0.285 -2.736 -0.180; C -1.376 -1.684 1.947; H 2.591 -1.376 -2.094; H 4.078 -0.544 -1.596; H 3.918 -1.128 -3.262; H 1.585 1.295 -4.648; H 1.119 -0.307 -4.009; H 2.643 -0.105 -4.907; H 4.519 1.257 -4.011; H 4.492 1.870 -2.333; H 3.450 2.619 -3.567; H 2.409 3.521 3.150; H 3.344 2.278 4.007; H 1.653 1.953 3.557; H 2.517 -0.179 2.501; H 4.172 0.277 2.963; H 3.810 -0.152 1.275; H 4.857 2.166 0.621; H 5.114 2.542 2.344; H 4.171 3.656 1.313; H 1.014 -4.539 -1.970; H 1.104 -2.915 -2.706; H 0.026 -4.144 -3.396; H -2.578 -4.247 -0.802; H -1.136 -5.288 -0.789; H -1.962 -4.923 -2.329; H -2.396 -1.844 -1.789; H -1.830 -2.559 -3.320; H -0.851 -1.311 -2.523; H -3.662 -0.375 0.944; H -4.839 -1.020 2.125; H -4.108 -2.101 0.933; H -3.098 -3.681 2.611; H -4.079 -2.791 3.811; H -2.332 -3.054 4.092; H -2.164 -0.577 4.501; H -2.512 0.587 3.199; H -3.841 -0.269 4.026; H -1.865 2.631 1.367; H -3.574 2.075 1.258; H -3.638 0.455 -1.465; H -2.201 1.231 -2.214; H -2.100 3.953 -0.691; H -3.677 4.254 0.092; H -4.767 2.519 -1.212; H -3.633 3.152 -2.427; H 0.024 2.440 -1.487; H 0.232 1.686 -3.145; H 0.695 3.156 1.924; H 0.263 3.029 0.142; H 1.459 -2.402 1.070; H 1.809 -2.983 -0.631; H -0.376 -0.747 3.622; H 0.741 -1.554 2.419; H 3.454 0.907 -0.443; H -2.347 -2.520 0.258"}}}, "run_times": ["r²SCAN single point on a molecule, to choose its spin, in VASP (86 atoms): 54 s on 32 vCPUs (AMD EPYC).", "rev-vdW-DF2 relaxation of a crystal and its cell in VASP (344 atoms): 9,506 s on 32 vCPUs (AMD EPYC).", "single points on a crystal, up to r²SCAN+rVV10, in VASP (344 atoms): 2,513 s on 32 vCPUs (AMD EPYC).", "single points on a crystal, up to PBE0, in VASP (344 atoms): 23,455 s on 32 vCPUs (Intel Xeon).", "rev-vdW-DF2 single point on a molecule in its crystal's shape, in VASP, 2 runs (86 atoms): 166 to 208 s each on 32 vCPUs (AMD EPYC).", "a search of a molecule's shapes, with the learned potential OrbMol-v2 (86 atoms): 635 s on 8 vCPUs (AMD EPYC).", "rev-vdW-DF2 relaxation of a molecule in VASP, 2 runs (86 atoms): 819 to 4,122 s each on 32 vCPUs (Intel Xeon).", "single points on a molecule, up to r²SCAN+rVV10, in VASP (86 atoms): 915 s on 32 vCPUs (Intel Xeon).", "single points on a molecule, up to PBE0, in VASP (86 atoms): 426 s on 32 vCPUs (AMD EPYC)."]}